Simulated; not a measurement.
{"formula": "CaAl2O4", "space_group": "P2_1/m", "property": "point defect", "of": {"defect": "interstitial Al"}, "method": {"name": "DD-RSH-CAM supercell at one k-point, with the atoms held where r²SCAN left them after a search in PBEsol, and corrected for its size", "program": "VASP 6.6.1, with our DFT code for the band gap and the permittivities, and pydefect 0.10.1 for the correction", "known_error": "This sort of defect wasn't checked systematically, but donors' levels deeper than 0.1 eV were 0.4 eV from measured ones on average, and anion vacancies' 0.2 eV."}, "notes": ["Charges from +3 to −1 were calculated, in a supercell of 112 atoms whose images lie 11.0 Å apart. There, at one mean-value k-point, away from Γ, VASP relaxed ten defect structures with PBEsol, and then, with r²SCAN, the best at each charge that the defect held. A relaxation stops, often at its first step in the second functional, once it is predicted to gain under 4 meV more in the first or 8 meV in the second, and that gain is counted. One that runs out of steps may have up to 50 meV left. The size correction (after Kumagai and Oba) uses a static permittivity of 8.9 to 10.4 by axis.", "Each charge's spin was chosen in PBEsol, at a k-point that splits degenerate levels, so a higher one may be the true one. Only its likeliest places were calculated, so a lower one may have been missed. Only the nearest neighbours are listed, so longer bonds may be left out.", "The remaining notes are on the crystal's structure and ground state.", "The gap in r²SCAN is typically 20 to 30% too narrow, by our tests."], "caution": "Some of these results are doubtful; see the notes after them.", "structure": {"cell": {"a": 5.559, "b": 3.762, "c": 7.052, "beta": 101.4}, "sites": [["Ca", "2e", 0.2312, 0.25, 0.4282], ["Al", "2e", 0.3464, 0.25, 0.8712], ["Al", "2e", 0.8442, 0.25, 0.8877], ["O", "2e", 0.0424, 0.25, 0.6969], ["O", "2e", 0.1433, 0.25, 0.0746], ["O", "2e", 0.5568, 0.25, 0.6934], ["O", "2e", 0.6421, 0.25, 0.0715]], "relaxed_in": "r²SCAN", "starting_structure": "a calculated one from the Materials Project"}, "values": {"host_band_gap_eV": 8.77, "stable_charges": [3, 2, 1, 0, -1], "transition_levels": [{"charges": "+3/+2", "above_valence_band_eV": 4.45, "below_conduction_band_eV": 4.32}, {"charges": "+2/+1", "above_valence_band_eV": 5.25, "below_conduction_band_eV": 3.53}, {"charges": "+1/0", "above_valence_band_eV": 7.51, "below_conduction_band_eV": 1.26}, {"charges": "0/-1", "above_valence_band_eV": 7.94, "below_conduction_band_eV": 0.84}]}, "ground_state": {"method": "r²SCAN", "program": "our DFT code", "energy_above_hull_meV_per_atom": 0, "magnetic_order": "none"}, "notes_on_the_results": {"notes": ["VASP then ran DD-RSH-CAM on five of the defect's structures and on the perfect cell, with the atoms held. Those are the states that were stable in r²SCAN or might become so, and the hybrid hasn't tested any other charge. The valence-band top is the perfect cell's highest level, moved by r²SCAN's step from its k-point to the true top, and the gap of 8.8 eV is DD-RSH-CAM's by our DFT code. DD-RSH-CAM's share of exact exchange falls from 100% at short range to 32% at long range, which is the inverse of the crystal's electronic permittivity, and is half way between at 0.3 Å.", "As the Fermi level rises through the gap, the defect's charge goes from +3 to +2, then +1, then 0, then −1. (+3/+2) lies 4.45 eV above the valence-band top and 4.32 eV below the conduction-band bottom. (+2/+1) lies 5.25 eV above the valence-band top and 3.53 eV below the conduction-band bottom. (+1/0) lies 7.51 eV above the valence-band top and 1.26 eV below the conduction-band bottom. (0/−1) lies 7.94 eV above the valence-band top and 0.84 eV below the conduction-band bottom.", "Counting from the valence-band top, the study from r²SCAN's energies, in HSE06's gap of 6.9 eV, has (+3/+2) at 3.16 eV; (+2/+1) at 4.06 eV; (+1/0) at 6.03 eV; (0/−1) at 6.58 eV. That puts (+3/+2) 3.72 eV, (+2/+1) 2.82 eV, (+1/0) 0.85 eV and (0/−1) 0.30 eV below HSE06's conduction-band bottom.", "At a charge of +3, it has 5 O at 1.74 to 1.95 Å. At a charge of +2, with one unpaired electron and 46% of the atoms' spin on one Al, it has 3 O at 1.75 to 1.86 Å. At a charge of +1, it has 3 O at 1.77 to 2.03 Å. At a charge of 0, with one unpaired electron and 61% of the atoms' spin on one Ca and one Al, it has 3 O at 1.85 to 2.03 Å. At a charge of −1, it has 3 O at 2.08 Å, and one Ca atom has moved 1.0 Å away from it.", "In the study in r²SCAN, the last electron at a charge of −1 is bound hardly more deeply, if at all, than one that traps itself in the perfect crystal, which gains 0.47 eV with its self-interaction avoided. So it may belong or pass to the host, and that charge may not be stable. In our tests on nine oxides of Zn, Cd or main-group metals, DD-RSH-CAM's gap was always wider than the measured one, by 0.7 eV on average. So this gap may be too wide, and levels may lie nearer one edge or both than is given."]}, "run_times": {"this_property": ["Our DFT code, r²SCAN DFPT permittivity and Born charges with their ground state (14 atoms, 60 k-points, further k-points of its own for the field's response): 9 s on 16 vCPUs (AMD EPYC).", "Our DFT code, RPA@r²SCAN dielectric matrix at one q-point with its ground state (14 atoms, 4 k-points, 1,298 empty bands, 150 eV screening cutoff): 14 s on 16 vCPUs (AMD EPYC).", "Our DFT code, DD-RSH-CAM single point (14 atoms, 36 k-points): 20 s on 16 vCPUs (AMD EPYC).", "Our DFT code, DD-RSH-CAM's screened stand-in single point with band energies (14 atoms, 36 k-points, bands at 4 k-points): 32 s on 16 vCPUs (AMD EPYC).", "Our DFT code, r²SCAN single point (14 atoms, 60 k-points): 4 s on 4 vCPUs (AMD EPYC).", "Our DFT code, HSE06 single point with band energies (14 atoms, 36 k-points, bands at 4 k-points): 27 s on 16 vCPUs (AMD EPYC).", "Our DFT code, r²SCAN single point with band energies (14 atoms, 128 k-points, bands at 4 k-points): 10 s on 4 vCPUs (AMD EPYC).", "Our DFT code, r²SCAN DFPT Γ-point phonons, permittivity and Born charges with their ground state (14 atoms, 60 k-points, further k-points of its own for the field's response): 17 s on 16 vCPUs (AMD EPYC).", "pydefect, finite-size charge corrections, 16 runs: 1 to 3 s each on 4 vCPUs (AMD EPYC), summing to 32 s.", "Its runs, timed or not, include those on the perfect crystal, and the semilocal search for the defect's structures."]}}